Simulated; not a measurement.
{"formula": "NaInCl3", "space_group": "R3", "property": "refractive index and optical absorption", "method": {"name": "r²SCAN+rVV10 by independent particles, moved to HSE06's gap, without excitons, local fields, phonons or spin–orbit coupling", "program": "dft", "known_error": "In our tests on 54 crystals with direct gaps over 1.2 eV, it missed the refractive index measured below the gap by 3% on average, while Abbe numbers were about a quarter too high, and absorption near the edge was often only half the measured."}, "notes": ["The onsets share the error of HSE06's gap. In our tests on 31 oxides and halides of Zn, Cd, Ga, In, Ge, Sn or Sb, HSE06's gap was nearly always narrower than the measured one, by 0.55 eV on average.", "Coordinates of k are in the reciprocal axes of the conventional cell.", "The remaining notes are on the crystal's structure and ground state.", "The gap of a halide in r²SCAN+rVV10 is typically 25 to 35% too narrow, by our tests."], "values": {"refractive_index_at_long_wavelengths": 1.83, "electronic_permittivity": 3.33, "refractive_index_at_589_nm": 1.89, "birefringence_at_long_wavelengths": 0.005, "birefringence_at_589_nm": 0.001, "abbe_number": 17, "onset_of_direct_absorption_at_1_per_μm_eV": 3.57, "onset_above_band_gap_eV": 0.14, "onset_of_direct_absorption_at_10_per_μm_eV": 3.59, "direct_absorption_at_589_nm_per_μm": 0, "efficiency_of_an_ideal_solar_cell_0.5_μm_thick_by_direct_absorption_percent": 0.9}, "structure": {"cell": {"a": 6.952, "c": 19.137}, "sites": [["Na", "3a", 0, 0, 0], ["Na", "3a", 0, 0, 0.4796], ["In", "3a", 0, 0, 0.1949], ["In", "3a", 0, 0, 0.6719], ["Cl", "9b", -0.0014, 0.3052, 0.7424], ["Cl", "9b", 0.0491, 0.7414, 0.5879]], "relaxed_in": "r²SCAN+rVV10", "starting_structure": "a calculated one from the Alexandria database"}, "ground_state": {"method": "r²SCAN+rVV10", "program": "dft", "energy_above_hull_meV_per_atom": 32, "magnetic_order": "none"}, "notes_on_the_results": {"notes": ["Every transition is moved up by 0.61 eV, which makes the least direct gap 3.57 eV, as in HSE06. The band gap in HSE06 is 3.43 eV, and without phonons nothing is absorbed between the two.", "The transition across r²SCAN+rVV10's least direct gap, at the zone-boundary point k = (0, 0, 1.5), is allowed: its Kane energy 2|p|²/m is 1.16 eV, as a mean over polarisations (0.00 across c and 3.5 along c).", "Up to 11 eV, the mean ε₂, smoothed by 0.1 eV, has peaks of 2.7 at 3.7 eV, 4.0 at 5.6 eV, 5.8 at 7.5 eV and 3.9 at 9.8 eV."]}, "run_times": {"this_property": ["HSE06 single point with band energies (10 atoms, 50 k-points, bands at 3 k-points): 23 s on 16 vCPUs (AMD EPYC).", "r²SCAN+rVV10 single point with independent-particle optics (10 atoms, 4×4×4 k-mesh, 92 bands, k·p interpolation between the k-points): 38 s on 4 vCPUs (AMD EPYC).", "r²SCAN+rVV10 single point with independent-particle optics (10 atoms, 4×4×4 k-mesh, 1 k-point for the optics, 22 empty bands): 34 s on 4 vCPUs (AMD EPYC).", "Together these used 11 vCPU-minutes."]}}